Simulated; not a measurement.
{"material": "amorphous In₉₃Zn₇ oxide", "family": "amorphous oxide semiconductors", "design": {"base": "In", "second": "Zn", "second_percent": 7, "third": null, "third_percent": 0, "fourth": null, "fourth_percent": 0}, "nominal_atomic_percent": {"In": 37.73, "O": 59.43, "Zn": 2.84}, "method": "One cell of this glass, which learned potentials quenched from the melt and DFT then relaxed. One cell's values scatter about the glass's. Springs kept the hot anions from pairing. So fast a quench leaves more disorder than a real glass has, and the composition may really crystallise or unmix. VASP then calculated the cells in r²SCAN+rVV10 at one k-point, without spin. A cell counts as relaxed if no force is over 0.15 eV/Å. A learned potential proposes how the ions follow a strain or a field, and directions in which it slides are pinned. That can leave one cell's modulus a fifth too high. The moduli are Voigt's averages, an upper bound. Neighbours are counted within 1.32 times the cation's usual distance to its three nearest anions, and their means are over the cations. The mean bond length averages each kind of bond's median. The formation energy is from the elements' crystals and molecules, whose runs had their own cutoff and k-meshes, with no correction. The electrons' responses are plain r²SCAN's. ε∞ is from our DFT code, by perturbation theory on a 3×3×3 mesh, with the cells as VASP had relaxed them. The ions' part of κ is VASP's, with Born charges from a finite field at one k-point. The spectrum is VASP's, of independent electrons on a 3×3×3 mesh, with the empty bands raised by HSE06's shift. Tauc's line is fitted where α is 30,000 to 200,000 per cm, and no gap is given where it ends well below the cells' lowest transitions. The index is at 633 nm, from our DFT code's ε∞, with that spectrum's dispersion.", "check_against_measurements": {"summary": "Against measurements on dense films and bulk glasses of oxides and oxynitrides, this method's mean error, and its root-mean-square error in a change, were: density 1% low and 5% (45 cases); Young's modulus 18% low and 21% (29 cases); index 1% high and 3% (34 cases); dielectric constant κ 3% low and 37% (76 cases); Tauc gap 13% low and 23% (31 cases, and 1 with no value). Over amorphous materials of all sorts, they were 1% high and 2% for 50 bond lengths, and 1% high and 13% for 53 coordination numbers. No formation energy or thermal conductivity was compared. Those cases had ε∞ from VASP's finite field at one k-point, so the index and κ with our DFT code's ε∞ haven't been compared with measurements.", "properties": {"density": {"bar": "met", "least_change_taken_as_resolved": "12%"}, "Young's modulus": {"bar": "missed, with an error in a change of 21% (23% among films), against a bar of 11% and 64% for predicting no change", "least_change_taken_as_resolved": "26%"}, "refractive index": {"bar": "missed, with an error in a change of 4.1% among films, against a bar of 3.5% and 19% for predicting no change", "least_change_taken_as_resolved": "7%"}, "dielectric constant κ": {"bar": "missed, with an error in a change of 37% (45% among films), against a bar of 15% and 90% for predicting no change", "least_change_taken_as_resolved": "57%"}, "mean bond length": {"bar": "missed, with an error in a change of 2.7% among films, against a bar of 2% and 22% for predicting no change", "least_change_taken_as_resolved": "4%"}, "mean coordination number": {"bar": "missed, with an error in a change of 13% (15% among films), against a bar of 10% and 69% for predicting no change", "least_change_taken_as_resolved": "17%"}}}, "atoms_in_the_cell": {"In": 38, "O": 60, "Zn": 3}, "density_g_per_cm3": 6.778, "youngs_modulus_gpa": 101.419, "mean_coordination": 5.585, "mean_bond_length_angstrom": 2.156, "formation_energy_ev_per_atom": -1.759, "static_dielectric_constant": 14.94, "refractive_index": 2.202, "bulk_modulus_gpa": 110.012, "shear_modulus_gpa": 37.665, "electronic_dielectric_constant": 4.508, "hse06_gap_between_levels_at_gamma_ev": 1.887, "failures": [], "structure_from_the_learned_potential": {"cubic_cell_side_angstrom": 11.079, "positions_angstrom": {"In": [[7.151, 5.716, 10.042], [10.014, 0.605, 8.159], [10.081, 6.112, 1.35], [10.543, 9.608, 6.141], [3.577, 4.053, 6.061], [9.517, 8.633, 9.572], [0.758, 1.488, 5.605], [0.577, 0.489, 0.151], [9.577, 6.719, 4.41], [4.676, 4.36, 3.203], [5.331, 10.059, 3.171], [2.984, 1.455, 3.185], [6.801, 10.732, 8.855], [1.687, 6.942, 6.575], [0.555, 4.519, 4.778], [1.362, 9.282, 3.117], [2.253, 3.585, 0.393], [6.654, 2.661, 8.782], [9.961, 3.56, 10.349], [2.976, 9.939, 5.625], [1.585, 9.733, 8.819], [3.466, 1.183, 8.354], [4.52, 8.431, 8.391], [4.088, 7.098, 4.524], [9.026, 9.161, 2.729], [9.446, 5.704, 7.609], [6.489, 6.778, 2.536], [10.845, 2.708, 2.28], [1.194, 6.675, 9.867], [6.807, 4.493, 6.179], [8.486, 1.028, 4.32], [7.201, 8.972, 5.792], [1.176, 3.533, 8.118], [5.581, 2.301, 0.883], [4.192, 7.047, 0.356], [3.562, 10.259, 0.331], [4.134, 4.772, 9.118], [8.142, 0.507, 0.922]], "O": [[9.932, 0.541, 5.73], [0.782, 11.027, 7.262], [0.287, 4.263, 0.803], [4.324, 6.308, 2.475], [4.391, 0.534, 1.813], [9.181, 9.641, 7.692], [10.991, 5.047, 9.023], [10.839, 10.336, 9.79], [2.446, 0.285, 9.99], [4.358, 0.164, 4.7], [7.868, 4.345, 8.232], [4.641, 8.83, 1.363], [0.665, 7.906, 8.212], [10.709, 7.452, 10.98], [4.056, 2.828, 4.412], [9.431, 2.793, 3.735], [6.606, 4.704, 2.573], [7.011, 2.663, 5.173], [6.946, 10.831, 4.828], [10.467, 5.233, 3.23], [5.462, 1.153, 7.757], [2.5, 2.294, 6.832], [2.827, 8.248, 9.968], [1.627, 10.064, 1.228], [1.548, 1.848, 1.402], [9.044, 8.722, 4.882], [2.397, 5.574, 4.958], [3.325, 8.888, 3.767], [1.667, 0.078, 4.255], [7.137, 9.842, 1.978], [9.534, 0.054, 2.609], [6.41, 7.035, 0.469], [5.106, 6.599, 9.348], [10.832, 8.046, 2.871], [3.342, 10.206, 7.668], [8.51, 7.094, 2.535], [8.461, 6.966, 8.94], [6.023, 8.125, 4.173], [8.701, 4.882, 0.195], [8.065, 9.893, 10.492], [1.234, 2.756, 3.876], [5.19, 3.896, 7.477], [2.772, 5.571, 10.797], [9.866, 1.763, 0.538], [6.627, 1.255, 10.538], [1.143, 8.707, 5.399], [6.312, 9.122, 7.559], [2.896, 3.044, 9.519], [5.134, 5.33, 5.112], [11.055, 2.17, 9.226], [8.165, 6.016, 5.858], [11.066, 3.331, 6.402], [5.197, 9.806, 9.959], [3.908, 3.284, 1.591], [10.855, 6.154, 6.048], [5.797, 3.941, 10.31], [8.105, 1.223, 8.306], [2.513, 5.216, 7.711], [3.63, 7.84, 6.487], [7.103, 1.831, 2.231]], "Zn": [[7.752, 3.438, 3.212], [5.689, 1.252, 5.624], [6.46, 9.023, 0.271]]}}, "structure_relaxed_by_dft": {"cubic_cell_side_angstrom": 11.058, "positions_angstrom": {"In": [[7.136, 5.71, 10.021], [9.997, 0.609, 8.139], [10.068, 6.098, 1.347], [10.519, 9.57, 6.127], [3.567, 4.042, 6.052], [9.506, 8.617, 9.548], [0.739, 1.481, 5.589], [0.583, 0.501, 0.139], [9.535, 6.696, 4.398], [4.671, 4.354, 3.204], [5.335, 10.053, 3.172], [2.984, 1.451, 3.191], [6.799, 10.706, 8.831], [1.675, 6.924, 6.554], [0.532, 4.499, 4.783], [1.362, 9.263, 3.097], [2.254, 3.577, 0.399], [6.636, 2.658, 8.766], [9.93, 3.552, 10.33], [2.956, 9.929, 5.616], [1.586, 9.711, 8.802], [3.465, 1.178, 8.331], [4.512, 8.411, 8.37], [4.077, 7.089, 4.512], [9.032, 9.146, 2.7], [9.425, 5.693, 7.597], [6.476, 6.779, 2.52], [10.827, 2.698, 2.281], [1.191, 6.648, 9.834], [6.791, 4.492, 6.169], [8.46, 1.021, 4.314], [7.195, 8.933, 5.778], [1.168, 3.513, 8.11], [5.575, 2.298, 0.895], [4.183, 7.039, 0.354], [3.571, 10.249, 0.329], [4.124, 4.764, 9.108], [8.132, 0.509, 0.914]], "O": [[9.903, 0.527, 5.724], [0.792, 10.998, 7.239], [0.285, 4.258, 0.8], [4.306, 6.291, 2.463], [4.394, 0.54, 1.809], [9.144, 9.624, 7.671], [10.965, 5.029, 9.006], [10.817, 10.317, 9.767], [2.444, 0.291, 9.971], [4.331, 0.173, 4.686], [7.865, 4.334, 8.222], [4.638, 8.815, 1.373], [0.637, 7.892, 8.184], [10.685, 7.431, 10.947], [4.074, 2.814, 4.415], [9.436, 2.783, 3.756], [6.606, 4.709, 2.594], [7.013, 2.659, 5.178], [6.921, 10.798, 4.815], [10.434, 5.208, 3.225], [5.457, 1.144, 7.735], [2.487, 2.288, 6.812], [2.814, 8.22, 9.94], [1.637, 10.055, 1.216], [1.551, 1.844, 1.409], [9.031, 8.709, 4.849], [2.384, 5.556, 4.943], [3.322, 8.876, 3.759], [1.643, 0.072, 4.236], [7.138, 9.836, 1.974], [9.543, 0.064, 2.604], [6.4, 7.029, 0.457], [5.105, 6.584, 9.313], [10.826, 8.014, 2.836], [3.34, 10.184, 7.651], [8.497, 7.085, 2.515], [8.446, 6.957, 8.923], [6.01, 8.108, 4.165], [8.676, 4.878, 0.196], [8.066, 9.884, 10.468], [1.245, 2.752, 3.881], [5.18, 3.883, 7.469], [2.769, 5.556, 10.783], [9.844, 1.768, 0.54], [6.607, 1.251, 10.521], [1.138, 8.676, 5.376], [6.285, 9.114, 7.53], [2.895, 3.031, 9.504], [5.118, 5.33, 5.118], [11.044, 2.152, 9.227], [8.119, 6.047, 5.86], [11.013, 3.314, 6.409], [5.185, 9.792, 9.936], [3.9, 3.27, 1.605], [10.818, 6.14, 6.036], [5.783, 3.938, 10.304], [8.098, 1.235, 8.305], [2.495, 5.21, 7.706], [3.617, 7.817, 6.48], [7.108, 1.834, 2.235]], "Zn": [[7.758, 3.443, 3.224], [5.666, 1.257, 5.613], [6.453, 9.014, 0.269]]}}, "run_times": ["melt and quench on the learned potential PET-MAD-S 1.6, 4 runs (99 to 101 atoms): 9,926 to 15,269 s each on 4 vCPUs (AMD EPYC).", "melt and quench on the learned potential PET-MAD-S 1.6 (101 atoms): 4,643 s on 16 vCPUs (AMD EPYC).", "r²SCAN response to a field in our DFT code, 4 runs (101 atoms): 33 to 49 s each on one H100."]}